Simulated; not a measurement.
{"formula": "MnRuRhGa", "space_group": "F-43m", "property": "magnetocrystalline anisotropy and orbital moments", "method": {"name": "r²SCAN with spin–orbit coupling, in the projected form, by second variation, summed by tetrahedra", "program": "dft", "known_error": "On 20 ferromagnetic metals in our tests, given their measured structures and orders, it had the measured easy direction for 16 and the anisotropy constant within a factor of two for 10, but another order can reverse its sign. r²SCAN has no unique form for spins that can tilt. On 60 random magnets with small cells, in the DFT code but with smearing, older PAW data and coarser k-meshes, the spin–orbit part in its multicollinear form, which we trust less, differed from the projected form's by a median of 21%, and had the other sign for 6. In the projected form, second variation came within 10% of self-consistent runs for 56 of the 58 of those that had both."}, "notes": ["In the calculated order, spins are opposed in half of the Mn–Mn pairs at 4.24 Å and in all at 5.99 Å. The real crystal's pattern can be another.", "The anisotropy is for 0 K, and includes the dipolar energy. We haven't tested the orbital moments against measurements.", "The remaining notes are on the crystal's structure and ground state.", "r²SCAN can give a metal moments that are too large, or that the real one lacks, and can choose the wrong order."], "caution": "The crystal's structure or ground state is in some doubt; see the notes after the results.", "values": {"anisotropy_constant_MJ_per_m3": 2.55, "anisotropy_energy_meV_per_magnetic_atom": 0.86, "easy_axis": "[1 −1 1]", "direction_is_clear_of_the_k_point_error": true, "orbital_moments_μB": {"spins along [1 −1 1]": {"Mn": 0.028, "Ru": -0.03, "Rh": -0.003}, "spins along [110]": {"Mn": 0.029, "Ru": -0.009, "Rh": 0.005}}}, "structure": {"cell": {"a": 5.995}, "sites": [["Mn", "4a", 0, 0, 0], ["Ru", "4c", 0.25, 0.25, 0.25], ["Rh", "4d", 0.75, 0.75, 0.75], ["Ga", "4b", 0.5, 0.5, 0.5]], "relaxed_in": "r²SCAN", "starting_structure": "a calculated one from the Alexandria database"}, "ground_state": {"method": "r²SCAN", "program": "dft", "energy_above_hull_meV_per_atom": 11, "magnetic_order": "antiferromagnetic"}, "notes_on_the_results": {"notes": ["Spin–orbit coupling is added to the collinear state by second variation. In r²SCAN the spin moments within atomic spheres are Mn ±3.54, Rh ±0.18 μB.", "The easy axis is [1 −1 1]. Spins at right angles to it, along [110], cost 0.86 meV per magnetic atom more, so K = 2.55 MJ/m³, to within about 0.06 from the k-points and how they are summed. The order has less symmetry than the crystal, and this is for the domain whose spins are reversed by the shortest step along [101] and kept by that along [011].", "In meV per magnetic atom, the energy along [110] less that along [1 −1 1] is made of +0.90 from spin–orbit coupling in second variation with smearing, +0.04 from removing the smearing and −0.08 from the dipolar fields between the atoms (without a sample's shape). Half the change in each element's spin–orbit energy is Mn +0.02, Ru +0.47, Rh +0.37, Ga +0.01. That splits what two elements cause together equally between them, and would add up to the first part if second order were exact.", "Orbital moments are means over a site's atoms, projected on orthogonalised (Löwdin) atomic orbitals, in second variation, and positive where parallel to the atom's spin.", "The dipolar part is summed over the spin density of the run without spin–orbit coupling. It leaves out each atom's field on itself, taking an atom to be all the points that lie nearest to it.", "In its projected form, r²SCAN sees the spin density only along the direction that is being tested, so a tilt of the spins away from that direction has no exchange field.", "The finest k-mesh has 3,136 points. The directions' energies are summed on it by tetrahedra, which have no smearing but converge more slowly with the k-mesh. The density, the spin and orbital moments and the elements' shares have a Gaussian smearing of 0.1 eV. The PAW data and the cutoff, of 528 eV, are the defaults of the DFT code.", "The remaining notes are on the crystal's structure and ground state.", "In its magnetic order, a distortion shifts atoms by up to 0.01 Å, which is averaged out in the structure that is given."]}, "run_times": {"this_property": ["r²SCAN single point (8 atoms, 392 k-points, spin-polarised): 15 s on 4 vCPUs (Intel Xeon).", "NumPy and SciPy, dipolar sum over the spin density: 3 s on 4 vCPUs (Intel Xeon).", "r²SCAN single point with force-theorem magnetic anisotropy, continued from the converged state, 2 runs (8 atoms, 392 k-points, spin-polarised): 49 s and 3.5 min (3,136-point k-mesh for the non-self-consistent bands) on 4 vCPUs (Intel Xeon).", "Together these used 18 vCPU-minutes."]}}